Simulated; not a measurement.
{"formula": "Sc5Mg2Pt2Ag", "space_group": "P4/mbm", "property": "Bader charges", "method": {"name": "r²SCAN, with Bader's analysis of the density", "program": "our DFT code", "known_error": "In our tests on over 100 crystals, our DFT code's and VASP's mean charges of an element differed by 0.01 e in the median, and by about 0.3 e at most, in perchlorates, where our DFT code's match a calculation with all the electrons."}, "notes": ["Sites are numbered by element in the order of the structure's list, and are given only where an element's atoms differ by 0.05 e or more.", "A Bader charge is not an oxidation state: in a salt it's usually smaller, and in an alloy it also counts how the atoms share the space.", "Our own script averages the atoms' charges, and gives any maximum of the density on a bond between two like atoms of a non-metal or metalloid to those atoms.", "Electrons between the atoms, as in an electride, count as an atom's unless the density has a maximum there.", "The values leave out spin–orbit coupling."], "structure": {"cell": {"a": 11.203, "c": 3.456}, "sites": [["Sc", "2c", 0, 0.5, 0.5], ["Sc", "8j", 0.0709, 0.1999, 0.5], ["Mg", "4g", 0.1741, 0.6741, 0], ["Pt", "4g", 0.3676, 0.8676, 0], ["Ag", "2a", 0, 0, 0]], "relaxed_in": "r²SCAN", "starting_structure": "a calculated one from the Alexandria database"}, "values": {"mean_charges_e": {"Sc": 1.4, "Mg": 0.66, "Pt": -3.09, "Ag": -2.14}, "charges_of_unlike_sites_e": {"Sc1": 1.48, "Sc2": 1.38}, "mean_basin_volumes_Å3": {"Sc": 13.8, "Mg": 16.9, "Pt": 39.4, "Ag": 35.2}}, "ground_state": {"method": "r²SCAN", "program": "our DFT code", "energy_above_hull_meV_per_atom": 54, "magnetic_order": "none"}, "run_times": {"this_property": ["Our DFT code, r²SCAN single point with Bader charges (20 atoms, 224 k-points): 26 s on 16 vCPUs (Intel Xeon)."]}}